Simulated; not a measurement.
{"formula": "Cu3MoO3F3", "space_group": "R3", "property": "spontaneous polarisation and its reversal", "method": {"name": "r²SCAN, with a search for a non-polar structure from which the Berry phase could be followed, at 0 K", "program": "The DFT code, with our own scripts for that search", "known_error": "The error of these figures isn't known, since our tests against measurement counted no such run."}, "notes": ["Of six far references that were found, DFT was given only the two that a learned potential, PET-OMat, chose after relaxing each itself. No value here is the potential's.", "References were sought only in the crystal's primitive cell. An antipolar order that needs a larger cell wasn't tried, and could lie far lower, even below the crystal.", "The search can miss a real ferroelectric, as in our tests it did NaNO₂, which reverses by turning its groups.", "The remaining notes are on the crystal's structure and ground state.", "r²SCAN binds monovalent Cu in oxides too weakly against divalent Cu and the metal, by about 0.1 eV for each Cu atom in our test against measurement. So it makes Cu₂O unstable against CuO and Cu, though the real one is stable.", "r²SCAN puts Cu's and Ag's filled d levels too high, so such a compound's gap is typically 0.8 to 1.5 eV too narrow, and can close."], "caution": "Some of these results are doubtful; see the notes after them.", "values": {"spontaneous_polarisation_μC_per_cm2": null, "switching_barrier_upper_bound_meV_per_atom": null, "polar_well_depth_upper_bound_meV_per_atom": null, "ideal_switching_field_upper_bound_MV_per_cm": null}, "structure": {"cell": {"a": 5.451, "c": 13.937}, "sites": [["Cu", "3a", 0, 0, 0], ["Cu", "3a", 0, 0, 0.1985], ["Cu", "3a", 0, 0, 0.5399], ["Mo", "3a", 0, 0, 0.7918], ["O", "9b", 0.0012, 0.2963, 0.8528], ["F", "9b", 0.0564, 0.6672, 0.358]], "relaxed_in": "r²SCAN", "starting_structure": "a calculated one from the Open Quantum Materials Database"}, "ground_state": {"method": "r²SCAN", "program": "dft", "energy_above_hull_meV_per_atom": 93, "magnetic_order": "none"}, "notes_on_the_results": {"notes": ["This run failed a check, so its figures are only in these notes, as calculated, and aren't given as values. The non-polar structure that was found is so distant that, without a firm path to it, it says little of the polar well.", "No firm polarisation or barrier is given. The reference is a non-polar structure halfway to the reversed crystal, but it has no gap, or one under 0.15 eV, in r²SCAN (whose gaps are usually too narrow). Followed across the little gap that is left, its path gives a polarisation of 109 μC/cm² along −c and a barrier of 240 meV per atom, which are too unsure to be given as values. Each atom is taken straight to a nearby place of its kind in the reversed copy, so routes on which a group turns far, and most on which layers slide, aren't tried.", "Relaxed with its symmetry held, the reference has space group R32, and came out 240 meV per atom above the crystal.", "With its own axes and origin, it has a = 5.579 Å and c = 12.431 Å, with Cu at 3a (0, 0, 0), Cu at 6c (0, 0, 0.2198), Mo at 3b (0, 0, 0.5), O at 9e (0.319, 0, 0.5) and F at 9d (0.6402, 0, 0).", "Another reference, in space group R32, lies 527 meV per atom above the crystal. It gives no polarisation, since it has no gap, or one under 0.15 eV, in r²SCAN (whose gaps are usually too narrow).", "The search found only far references, which take a large shear, or a shift of over 1.2 Å for some atom or 0.56 Å as a root mean square. A real crystal may well not switch by so long a route.", "The remaining notes are on the crystal's structure and ground state.", "The crystal's relaxation moved far from the starting structure."]}, "run_times": {"this_property": ["The learned potential PET-OMat, screening of polarisation-switching paths (10 atoms, 6 paths): 93 s on 4 vCPUs (AMD EPYC).", "r²SCAN relaxation, 3 runs (10 atoms): from 15 s (243 k-points, 2 steps) to 30 s (196 k-points, 9 steps) on 4 vCPUs (AMD EPYC), summing to 71 s.", "r²SCAN relaxation (10 atoms, 7×7×7 k-mesh, 2 steps): 7 s on 16 vCPUs (AMD EPYC).", "r²SCAN single point, 2 runs (10 atoms): 14 s (7×7×7 k-mesh) and 22 s (9×9×9 k-mesh) on 4 vCPUs (AMD EPYC).", "r²SCAN single point with band energies, 3 runs (10 atoms, 6×6×6 k-mesh): from 9 s (bands at 7 k-points) to 22 s (bands at 117 k-points) on 4 vCPUs (AMD EPYC), summing to 42 s.", "r²SCAN single point with Berry-phase polarisation, 11 runs (10 atoms, 8×8×8 k-mesh): 18 to 27 s each on 4 vCPUs (AMD EPYC), summing to 4.3 min.", "Together these used 35 vCPU-minutes."]}}